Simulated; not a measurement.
{"formula": "TbFeSi", "space_group": "P4/nmm", "property": "orbital make-up of the electronic states", "method": {"name": "r²SCAN, with Löwdin's projections of the states", "program": "our DFT code", "known_error": "In our tests on 61 crystals, our DFT code and VASP agreed within 0.05 eV on a centre and 1 point on a share nine times in ten, but another choice of orbitals often changes a share by 10 to 60% of itself, and typically moves a centre by 0.1 eV, or by 0.3 for an early metal's d and 0.7 for a metal's p."}, "notes": ["Our DFT code projects the states on free atoms' orbitals, made orthogonal by Löwdin's method, and our own script averages over energy, so counts and shares are approximate.", "A shell's centre is the mean energy of the middle 80% of its filled states, over all its element's atoms, and its marks are the means around their 10% and 90% points. Its count includes its share of the bonds, so a formally empty shell has one too.", "Energies are from the Fermi level, and states are counted down to −12 eV, or −17 for Tb 5d and Si 3p. A shell may have gaps between its marks, so its centre is a mean and needn't be a level. Weight in a distant band can pull a mark far out, and the centre too.", "Densities of states are of both spins, and are converged to about 5%, except beside narrow peaks and in dips. Those at the Fermi level are averaged over about 0.1 eV, so beside a steep edge they take in its tail.", "The rest of the states lies in shells that aren't named, such as most elements' outer s, or in no orbital, as between the atoms. Most metals' empty p shells aren't projected on, so their neighbours' counts and shares take in part of that weight.", "The d shell of Tb is wide enough to take in part of the neighbours' states, so its weight in the filled states and at the Fermi level can be too high.", "The remaining notes are on the crystal's structure and ground state.", "Tb is calculated as trivalent, with its 4f electrons held in the core, so their moment and levels are left out. Its PAW file is pslibrary's, regenerated with an added f projector that was set by agreement with VASP.", "r²SCAN puts the magnetic metals Cr, Fe and Co too low in energy beside many of their compounds, so one that has been made can seem unstable, most of all where that element is among its competing phases.", "r²SCAN can give a metal moments that are too large, or that the real one lacks, and can choose the wrong order."], "caution": "The crystal's structure or ground state is in some doubt; see the notes after the results.", "structure": {"origin_choice": 2, "cell": {"a": 4.075, "c": 6.59}, "sites": [["Tb", "2c", 0.25, 0.25, 0.3231], ["Fe", "2a", 0.75, 0.25, 0], ["Si", "2c", 0.25, 0.25, 0.8042]], "relaxed_in": "r²SCAN", "starting_structure": "a calculated one from the Materials Project"}, "values": {"filled_shells": {"Tb 5d": {"electrons_per_atom": 2.3, "centre_eV": -2.34, "lower_mark_eV": -6.8, "upper_mark_eV": -0.3}, "Fe 3d": {"electrons_per_atom": 6.8, "centre_eV": -2.58, "lower_mark_eV": -4.3, "upper_mark_eV": -0.8}, "Si 3p": {"electrons_per_atom": 3.2, "centre_eV": -3.11, "lower_mark_eV": -5.0, "upper_mark_eV": -1.3}}, "states_at_the_fermi_level_per_eV_per_atom": 0.77, "mean_states_per_eV_per_atom_in_ranges_from_the_fermi_level": {"−1.5 to 0 eV": 0.76, "−0.3 to 0 eV": 0.6, "0 to 0.3 eV": 0.97, "0 to 1.5 eV": 0.75}, "shares_at_the_fermi_level_percent": {"Tb 5d": 42, "Fe 3d": 42, "Si 3p": 7, "the rest": 10}, "states_at_the_fermi_level_per_eV_per_atom_of_its_element": {"Tb 5d": 0.96, "Fe 3d": 0.96, "Si 3p": 0.16}}, "ground_state": {"method": "r²SCAN", "program": "our DFT code", "energy_above_hull_meV_per_atom": 53, "magnetic_order_without_4f_moments": "antiferromagnetic"}, "notes_on_the_results": {"notes": ["Within 1.5 eV of the Fermi level the density of states, per eV and atom and averaged over about 0.1 eV, is highest (1.56) at −1.10 eV. It stays above half of that from −1.28 to −0.83 eV. Within 1.5 eV of the Fermi level it is lowest (0.43) at +1.30 eV.", "The remaining notes are on the crystal's structure and ground state.", "Learned potentials relaxed some other structures of this formula and put them higher, and DFT didn't calculate them, so one may still be lower.", "In its magnetic order, a distortion strains the crystal by up to 0.7%, which is averaged out in the structure that is given."]}, "run_times": {"this_property": ["Our DFT code, r²SCAN single point with density of states (12 atoms, 6×6×6 k-mesh, 1,440-point k-mesh for the density of states, spin-polarised): 85 s on 16 vCPUs (AMD EPYC)."]}}